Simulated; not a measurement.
{"defect": "one of the stack's own Si–Si bonds", "passivant": "S", "place": "1.6 Å into the Si from interface 1, Si(001) under SiO₂", "stack": "SiO₂ on Si(001) (model 3)", "series": ["the passivants of one bond (at Si89–Si104, one of the stack's own Si–Si bonds) in a stack of SiO₂ on Si(001) (model 3), by the passivant"], "model": "The clean cell has 208 atoms and is 10.9 × 10.9 Å in the plane. It repeats 18 Å of Si and 12 Å of amorphous SiO₂, with no vacuum. In the plane the Si has r²SCAN's lattice constant (a = 5.444 Å). The film is one small, fully bonded network of about 2.2 g/cm³, which stands in for the glass. The channel's atoms with one, two and three bonds to O number 2, 5 and 2 at interface 1, and 2, 5 and 0 at interface 2. The cell is one of 48 networks that were annealed by switching bonds under a model of springs, with six H atoms on chosen sorts of site. The learned potential PET-MAD relaxed the lowest, and r²SCAN chose among eight for a low energy, a clean gap, a small field in the channel and a usual density. The cell was aged until 47 anneals and pushes with PET-MAD proposed nothing that r²SCAN put 0.01 eV lower. r²SCAN then relaxed its atoms and its period. A real interface has many local structures, and this is only one. The disorder of so small a cell leaves a built-in field of about 0.5 V/nm in the film, in HSE06, which shifts its levels with depth.", "method": "Plane-wave PAW DFT in our DFT code, with waves that fade out about a cutoff of 510 eV and end at 561, the one k-point (¼, ¼, ¼) and 0.01 eV of Gaussian smearing. The meta-GGA r²SCAN and the screened hybrid HSE06 each relaxed all the atoms, at a fixed lattice. The learned potential PET-MAD, which knows no charge, relaxed 44 starts of the bare defect and 74 with the passivant, and proposed their forms. Rough neutral single points, and then the relaxed states' orbitals, suggested which charges could be stable with the Fermi level between about -1.6 and 2.7 eV on HSE06's scale below. No charge past ±4 was tried, nor past ±2 in a cell that differs from the clean one only by an O atom or an added H. r²SCAN relaxed the likeliest forms, and any that were built by rule, with the charge +2, +1 or 0 when bare and +2, +1, 0, −1 or −2 with the passivant. In each charge that the bare defect or the passivated one held, it also relaxed any new form among the lowest two that another learned potential found from those forms and 32 or more distortions. For the bare and the passivated defect that search had two rounds, whose starts and forms are counted together, repeats included. The second had more and other distortions, and handed up to twice as many forms to r²SCAN. HSE06 relaxed the lowest of them, and further starts. Each charge's lowest state was then solved again with a free spin and a search for lower electronic states. A charge counts only if it stays at the defect, and its periodic images are removed by this study's own solution of Komsa and Pasquarello's model for layered dielectrics. The single points are only of the charges that HSE06 holds. So small a cell can't show a shallow level. A layer's band edges are calculated apart, in the same functional on a k-mesh, and lined up by the potential at its inner atoms. They are the bulk material's, and lack a thin layer's confinement, though a monolayer's are those of the lone sheet. A crystal's have r²SCAN's shift from spin–orbit coupling, which nothing else has, and a glass's lie in the tails of its bands. No energy has vibrations or temperature.", "known_errors": "Against 10 measured activation energies of H₂'s reaction with dangling bonds and of the H's loss, with zero-point terms, HSE06 was 0.35 eV off on average (16% of their size). That missed our marks, but beat predicting no change between like cases. The others' mean misses were: HISS 0.36 eV (17%), r²SCAN 0.39 eV (18%). At the Si and Ge of a channel, its barriers counted from H₂ in the gas were on average 0.33 eV too low (21%), and its energies to free an H atom 0.48 eV too high (18%). Some of the measured barriers count from H₂ dissolved in the oxide, which could move that first error by 0.1 eV (6%) either way. Those are all in Si, SiGe, SiC or SiO₂, and no other material's, passivant's or step's energy was checked. r²SCAN's anharmonic X–H stretches were on average 2.6% from 12 measured ones, some of them on free surfaces. That failed our check, as it did no better between like cases than predicting no change. Against 10 measured levels of dangling bonds at Si and SiC under SiO₂, HSE06 was 0.58 eV off on average (28% of the gap). That failed our check, as it did no better between like cases than predicting no change. On Si its +1/0 levels were on average 0.31 eV too low (28%), and its 0/−1 levels 0.13 eV too high (12%). On SiC those of a C adatom over a second-layer C, which may not be the measured centre, were 2.01 eV too high (62%). Against 46 measured levels of main-group defects in bulk crystals, placed in the middle of such stacks' channels, HSE06 gave a value for 43, and was 0.13 eV off on average (7% of the gap). That missed our marks, but beat predicting no change between like cases. Against 24 measured levels of transition metals placed likewise, HSE06 was 0.18 eV off on average (13% of the gap). That passed our check. Against 9 measured levels in insulators, which are less surely assigned, HSE06 gave a value for 7, and was 0.54 eV off on average (8% of the insulator's calculated gap), mostly too low. That missed our marks, but beat predicting no change between like cases. Against 36 measured valence offsets at insulators, HSE06 was 0.73 eV off on average (36% of their size), mostly too low. That missed our marks, but beat predicting no change between like cases. HSE06's isotropic hyperfine couplings were a median of 22% from 9 measured ones. That missed our marks, but beat predicting no change between like cases. This stack's HSE06 barrier for holes from Si into amorphous SiO₂, as a mean over its interfaces, is 0.69 eV (15%) under the median of 4 laboratories' measurements. This stack's HSE06 barrier for electrons from the valence edge of Si into amorphous SiO₂, as a mean over its interfaces, is 0.55 eV (13%) under the median of 2 laboratories' measurements. A 4×4 k-mesh moved r²SCAN's formation energies of seven defects by up to 0.03 eV (about 1%) in a stack on Si that is 12 Å wide, and a Si vacancy's by 0.18 eV (about 5%) in one of 11 Å. The search for forms had one round unless the method says two, and it can miss a lower one, above all in a glass. After one round, a harder search put some charge over 0.1 eV lower in r²SCAN in 18 of 70 random defects, by 0.55 eV on average (19% of those formation energies) and up to 1.3. After two, a third round did so in 8 of 50 others, by 0.47 eV on average (23% of those formation energies) and up to 1.0. A state with fewer than two unpaired electrons had our DFT code's light search for lower electronic states, and its standard one lowered none of 180 such states. In 139 defects, VASP's r²SCAN levels on the same structures differed by 0.02 eV on average (0.8% of the first layer's HSE06 gap). In 73 cases drawn at random, a wider search from another seed found a passivated form over 0.1 eV lower in r²SCAN for 21, by up to 3.44 eV (74% of its binding energy). In 69 cases, VASP's r²SCAN binding energy on the same structures differed by 0.03 eV on average (0.5%).", "notes": ["Bare: At a level outside the gap of Si, one of the two charges would in time give its carrier to those bands. It stays at the defect here, since this thin cell's gap is wider or its own atoms hold it.", "With the passivant: Other charges were tried only in r²SCAN, which gave none that HSE06 took up. This cell can't show a shallow level."], "conventions": "Edges, levels and orbitals count from each functional's own valence edge of Si, where that layer comes nearest to the bare defect. A built-in field makes that edge vary with depth, which moves any energy that changes the charge. A binding energy is what it takes to remove the passivant, and a reaction energy is negative where passivation gives energy off. A solid element has its r²SCAN structure, a dense k-mesh, and no spin unless it's Cr, Mn, Fe, Co or Ni. An energy at an edge or at mid-gap has the Fermi level there in Si, and each defect in its lowest held charge. Atoms keep their numbers in the clean stack, added ones follow those, and z runs across the layers. Each near atom is at its periodic image nearest the defect, so a bond may cross the cell's edge. An IAO charge is an atom's charge in our DFT code's intrinsic atomic orbitals.", "band_edges_eV": {"HSE06": {"Si": {"valence": 0.0, "conduction": 1.13}, "amorphous SiO₂": {"valence": -3.42, "conduction": 4.05}}, "HISS": {"Si": {"valence": 0.0, "conduction": 1.41}, "amorphous SiO₂": {"valence": -3.92, "conduction": 4.62}}, "TASK": {"Si": {"valence": 0.0, "conduction": 1.0}, "amorphous SiO₂": {"valence": -3.24, "conduction": 5.26}}, "r²SCAN": {"Si": {"valence": 0.0, "conduction": 0.76}, "amorphous SiO₂": {"valence": -2.84, "conduction": 3.52}}, "G₀W₀ from HSE06, in the bulk crystal, on HSE06's scale, with no like correction to the defect's levels": {"known_error": "G₀W₀'s edges aren't shown to be better than the hybrids'. It has no vertex terms or vibrations, its gap of Si is 1.41 eV, or 26% over the 1.12 measured at room temperature, and a start from r²SCAN made seven crystals' gaps 6 to 15% narrower.", "Si": {"valence": -0.55, "conduction": 0.86}}}, "binding_energy_eV": {"against a free S atom": {"with both in charge 0": {"HSE06": 3.45, "HISS": 3.39, "r²SCAN": 3.57}, "at the valence edge": {"HSE06": 3.45, "HISS": 3.39, "r²SCAN": 3.57}, "at mid-gap": {"HSE06": 3.45, "HISS": 3.39, "r²SCAN": 3.57}, "at the conduction edge": {"HSE06": 3.45, "HISS": 3.39, "r²SCAN": 3.57}}}, "reaction_energy_at_mid-gap_eV": {"exchanging atoms with orthorhombic S₈": {"HSE06": -0.6, "HISS": -0.7, "r²SCAN": -0.62}, "from H₂S, giving off H₂": {"HSE06": -0.18, "HISS": -0.21, "r²SCAN": -0.34}}, "effect on the gap of Si": {"bare, it is neutral across the gap; with the passivant, it is neutral across the gap": ["HSE06", "HISS", "r²SCAN"]}, "lowest_held_charges_as_the_Fermi_level_rises_through_that_gap": {"bare": {"HSE06": ["0"], "HISS": ["0"], "TASK": ["0"], "r²SCAN": ["0"]}, "passivated": {"HSE06": ["0"], "HISS": ["0"], "r²SCAN": ["0"]}}, "charge_transition_levels_eV": {"bare": {"+2/+1, which are never the lowest together in HSE06": {"HSE06": -0.11, "HISS": 0.01, "TASK": -0.56}, "+2/0": {"HSE06": -0.56, "HISS": -0.43, "TASK": -1.08}, "+1/0, which are never the lowest together in HSE06": {"HSE06": -1.0, "HISS": -0.88, "TASK": -1.6, "r²SCAN": -1.22}}, "passivated": "No deep level was found."}, "agreement_of_the_functionals": {"spread_of_the_binding_energy_at_mid-gap": "0.18 eV, or 5% of HSE06's binding energy", "all_give_the_reaction_with_the_elements_one_sign": true, "all_give_one_effect_on_the_gap": true}, "bare_at_mid-gap_in_HSE06": [{"charge": "0", "net_spin_moment_mu_B": 0, "atoms": [{"atom": "Si89", "bonds_angstrom": {"O107": 1.638, "Si83": 2.319, "Si104": 2.34, "Si86": 2.341}, "bond_angles_degrees": [100.9, 103.1, 106.3, 112.6, 112.6, 120.1], "iao_charge": 0.47, "iao_charge_in_the_clean_stack": 0.47}, {"atom": "Si104", "bonds_angstrom": {"O196": 1.639, "O144": 1.647, "Si96": 2.308, "Si89": 2.34}, "bond_angles_degrees": [104.8, 107.4, 107.5, 108.1, 109.6, 119.2], "iao_charge": 1.03, "iao_charge_in_the_clean_stack": 1.03}], "distances_across_the_defect_angstrom": {"Si89–Si104": 2.34}, "largest_move_of_a_host_atom_angstrom": {"within 5 Å": 0.0, "beyond": 0.0}, "included_correction_for_periodic_images_eV": 0.0}], "passivated_in_HSE06": [{"charge": "0", "net_spin_moment_mu_B": 0, "atoms": [{"atom": "S209", "bonds_angstrom": {"Si89": 2.118, "Si104": 2.125}, "bond_angles_degrees": [114.2], "iao_charge": -0.45}, {"atom": "Si89", "bonds_angstrom": {"O107": 1.612, "S209": 2.118, "Si83": 2.291, "Si86": 2.304}, "bond_angles_degrees": [92.5, 110.0, 110.8, 111.3, 112.5, 118.7], "iao_charge": 0.74, "iao_charge_in_the_clean_stack": 0.47}, {"atom": "Si104", "bonds_angstrom": {"O144": 1.629, "O196": 1.634, "S209": 2.125, "Si103": 2.308}, "bond_angles_degrees": [100.7, 101.5, 106.2, 110.3, 116.6, 119.1], "iao_charge": 1.2, "iao_charge_in_the_clean_stack": 1.03}, {"atom": "Si95", "bonds_angstrom": {"Si84": 2.329, "Si98": 2.347, "Si85": 2.353, "Si96": 2.375}, "bond_angles_degrees": [95.2, 101.4, 103.6, 108.5, 117.0, 132.0], "iao_charge": -0.15, "iao_charge_in_the_clean_stack": -0.11}, {"atom": "Si103", "bonds_angstrom": {"Si104": 2.308, "Si105": 2.321, "Si96": 2.358, "Si125": 2.375}, "bond_angles_degrees": [93.8, 106.7, 106.9, 110.3, 114.9, 121.6], "iao_charge": -0.31, "iao_charge_in_the_clean_stack": -0.19}, {"atom": "Si96", "bonds_angstrom": {"Si103": 2.358, "Si95": 2.375, "Si87": 2.416, "Si88": 2.428}, "bond_angles_degrees": [99.4, 105.6, 108.3, 108.6, 110.1, 124.2], "iao_charge": 0.03, "iao_charge_in_the_clean_stack": -0.11}], "distances_across_the_defect_angstrom": {"Si89–Si104": 3.56}, "new_bonds_angstrom": {"Si89–S209": 2.12, "Si95–Si96": 2.37, "Si103–Si104": 2.31, "Si104–S209": 2.12}, "broken_bonds_angstrom": {"Si89–Si104": 3.56, "Si95–Si103": 3.61, "Si96–Si104": 3.41}, "largest_move_of_a_host_atom_angstrom": {"within 5 Å": 1.11, "beyond": 0.43}, "included_correction_for_periodic_images_eV": 0.0, "near_atoms_angstrom": {"S209": [0.0, -0.69, -0.34], "Si89": [1.06, 0.97, -1.12], "Si104": [-1.05, -0.29, 1.46], "O144": [-1.61, 1.25, 1.47], "O107": [1.87, 1.77, 0.02], "O196": [0.1, -0.65, 2.57], "Si86": [-0.34, 2.4, -2.27], "Si83": [2.48, -0.37, -2.31], "Si96": [-2.42, -2.42, -0.81], "Si101": [-2.65, 2.31, 0.74], "Si103": [-2.56, -2.03, 1.51], "Si97": [1.8, 3.05, 1.0], "Si131": [0.87, -2.05, 2.95], "Si87": [-3.11, -0.42, -1.96], "Si88": [-0.41, -3.17, -1.94], "O190": [2.09, -2.43, 1.96], "Si78": [-1.73, 0.91, -3.41], "Si75": [0.96, -1.79, -3.4], "O191": [-0.14, -3.33, 2.94], "Si125": [-1.75, -3.6, 3.1], "O174": [-4.2, 0.26, 3.02], "Si105": [-4.58, -1.13, 2.23], "Si73": [1.13, 3.79, -3.45], "Si95": [-4.13, -4.06, -1.03], "Si85": [-2.97, 5.08, -2.1], "Si84": [5.11, -2.96, -2.27], "Si98": [5.27, -4.99, 0.53]}}], "higher_forms_with_the_passivant": {"charge 0": {"r²SCAN": [{"eV_higher": 0.79, "net_spin_moment_mu_B": 0, "new_bonds_angstrom": {"Si89–S209": 2.11, "Si104–S209": 2.08}, "broken_bonds_angstrom": {"Si89–Si104": 3.28}}, {"eV_higher": 0.84, "net_spin_moment_mu_B": 0, "new_bonds_angstrom": {"Si82–O107": 1.63, "Si89–Si97": 2.38, "Si89–S209": 2.14, "Si90–O107": 1.61, "Si104–S209": 2.08}, "broken_bonds_angstrom": {"Si82–Si90": 3.14, "Si89–Si104": 3.34, "Si89–O107": 3.54, "Si97–O107": 3.54}}]}}, "charges_tried_and_not_held_with_the_passivant": {"r²SCAN": {"+2": "a hole lay in the stack's own filled states, wholly or in part", "+1": "a hole lay in the stack's own filled states, wholly or in part", "−1": "an electron lay in the stack's own empty states, wholly or in part", "−2": "an electron lay in the stack's own empty states, wholly or in part"}}, "run_times": ["r²SCAN relaxation in our DFT code, 28 runs (208 to 209 atoms): 37 to 214 s each on 16 vCPUs (AMD EPYC).", "search of the defect's forms with the learned potential PET-MAD, 4 runs (208 to 209 atoms): 167 to 490 s each on 16 vCPUs (AMD EPYC, Intel Xeon).", "r²SCAN single point with a search for lower states in our DFT code, 8 runs (208 to 209 atoms): 67 to 500 s each on 16 vCPUs (AMD EPYC).", "r²SCAN rough single points on the proposed forms in our DFT code, 7 runs (208 to 209 atoms): 31 to 82 s each on 16 vCPUs (AMD EPYC, Intel Xeon).", "relaxations with a learned potential, and not DFT, 8 runs (208 to 209 atoms): 4 to 14 s each on one shared H100.", "HSE06 relaxation in our DFT code, 2 runs (208 to 209 atoms): 16 to 17 s each on one H200.", "HSE06 single point with a search for lower states in our DFT code, 4 runs (208 to 209 atoms): 25 to 27 s each on one H200.", "HSE06 relaxation in our DFT code, 3 runs (208 atoms): 14 to 34 s each on one H100.", "HSE06 single point with a search for lower states in our DFT code (208 atoms): 29 s on one H100.", "HISS single point with a search for lower states in our DFT code, 5 runs (208 to 209 atoms): 43 to 50 s each on one H200.", "TASK single point with a search for lower states in our DFT code, 4 runs (208 atoms): 72 to 196 s each on 16 vCPUs (AMD EPYC)."]}